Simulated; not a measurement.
{"series": "Ions by the loss of I from SiFIX, in the gas", "what_changes": "the ligand X", "about": "These values are gathered from the members' own records, and the series may have further members that aren't given here. A pair of members is compared in the methods that have both. The methods disagree on it if two put it in opposite orders, each by more than any stated margin, and it's otherwise too close to tell if one is within that margin. Signs are counted likewise. A percentage is null where the mean size is within the margin. Agreement between methods doesn't show that they're right.", "quantities": [{"quantity": "the threshold at 0 K of dissociative attachment, with the electron on what is lost, in eV", "methods_and_checks": ["A threshold is the least energy that an electron has to bring for the parts at rest, with no barrier or resonance calculated, and a negative one means that the step gives out energy. Single points in PySCF, in a triple-zeta basis with diffuse functions (quadruple zeta for CCSD(T)), on ωB97X-D3(BJ) structures, with a shared spin–orbit shift and, unless the value is vertical, zero-point energy. A member may never have been made. Each ion has the lowest form that any start reached. Other isomers weren't searched for, and may lie lower. Thresholds of attachment aren't checked against measurements."], "members": [{"member": "e⁻ + SiHFI → SiHF + I⁻ (X = H)", "ωB97M-V": -1.23, "PBE0-D3(BJ)": -0.82, "r²SCAN-D4": -0.73, "B2GP-PLYP-D3(BJ)": -0.96, "CCSD(T)": -1.14}, {"member": "e⁻ + SiFClI → SiFCl + I⁻ (X = Cl)", "ωB97M-V": -1.86, "PBE0-D3(BJ)": -1.45, "r²SCAN-D4": -1.38, "B2GP-PLYP-D3(BJ)": -1.58, "CCSD(T)": -1.74}, {"member": "e⁻ + SiFBrI → SiFBr + I⁻ (X = Br)", "ωB97M-V": -1.82, "PBE0-D3(BJ)": -1.42, "r²SCAN-D4": -1.36, "B2GP-PLYP-D3(BJ)": -1.54, "CCSD(T)": -1.71}], "agreement": {"margin": 0.05, "all methods": {"on_each_member's_sign": {"agree": 3, "disagree": 0}, "on_each_pair's_order": {"agree": 2, "disagree": 0, "too_close_to_tell": 1}}, "PBE0-D3(BJ) against ωB97M-V": {"on_each_member's_sign": {"agree": 3, "disagree": 0}, "on_each_pair's_order": {"agree": 2, "disagree": 0, "too_close_to_tell": 1}, "mean_difference": 0.407, "mean_absolute_difference_as_percent_of_the_mean_size": 24.8, "mean_absolute_difference_in_changes_between_members_as_percent_of_their_mean_size": 1.6}, "r²SCAN-D4 against ωB97M-V": {"on_each_member's_sign": {"agree": 3, "disagree": 0}, "on_each_pair's_order": {"agree": 2, "disagree": 0, "too_close_to_tell": 1}, "mean_difference": 0.48, "mean_absolute_difference_as_percent_of_the_mean_size": 29.3, "mean_absolute_difference_in_changes_between_members_as_percent_of_their_mean_size": 6.3}, "B2GP-PLYP-D3(BJ) against ωB97M-V": {"on_each_member's_sign": {"agree": 3, "disagree": 0}, "on_each_pair's_order": {"agree": 2, "disagree": 0, "too_close_to_tell": 1}, "mean_difference": 0.277, "mean_absolute_difference_as_percent_of_the_mean_size": 16.9, "mean_absolute_difference_in_changes_between_members_as_percent_of_their_mean_size": 1.6}, "CCSD(T) against ωB97M-V": {"on_each_member's_sign": {"agree": 3, "disagree": 0}, "on_each_pair's_order": {"agree": 2, "disagree": 0, "too_close_to_tell": 1}, "mean_difference": 0.107, "mean_absolute_difference_as_percent_of_the_mean_size": 6.5, "mean_absolute_difference_in_changes_between_members_as_percent_of_their_mean_size": 4.8}}}, {"quantity": "the threshold at 0 K of dissociative ionisation, in eV", "methods_and_checks": ["A threshold is the least energy that an electron has to bring for the parts at rest, with no barrier or resonance calculated, and a negative one means that the step gives out energy. Single points in PySCF, in a triple-zeta basis with diffuse functions (quadruple zeta for CCSD(T)), on ωB97X-D3(BJ) structures, with a shared spin–orbit shift and, unless the value is vertical, zero-point energy. A member may never have been made. Each ion has the lowest form that any start reached. Other isomers weren't searched for, and may lie lower. The check that follows covers only the members that are marked as within it. On 16 measured thresholds of dissociative ionisation (of halomethanes, three hydrides and three carbonyls), ωB97M-V is off by a mean of 0.25 eV (2.1%), which passes the limit of 3% that was set beforehand, as do its trends."], "members": [{"member": "e⁻ + SiHFI → SiHF⁺ + I + 2 e⁻ (X = H)", "ωB97M-V": 11.14, "PBE0-D3(BJ)": 11.47, "r²SCAN-D4": 11.49, "B2GP-PLYP-D3(BJ)": 11.28, "CCSD(T)": 11.29}, {"member": "e⁻ + SiFClI → SiFCl⁺ + I + 2 e⁻ (X = Cl)", "ωB97M-V": 11.18, "PBE0-D3(BJ)": 11.48, "r²SCAN-D4": 11.44, "B2GP-PLYP-D3(BJ)": 11.33, "CCSD(T)": 11.31}, {"member": "e⁻ + SiFBrI → SiFBr⁺ + I + 2 e⁻ (X = Br)", "ωB97M-V": 10.98, "PBE0-D3(BJ)": 11.27, "r²SCAN-D4": 11.24, "B2GP-PLYP-D3(BJ)": 11.12, "CCSD(T)": 11.1}], "agreement": {"margin": 0.05, "all methods": {"on_each_member's_sign": {"agree": 3, "disagree": 0}, "on_each_pair's_order": {"agree": 2, "disagree": 0, "too_close_to_tell": 1}}, "PBE0-D3(BJ) against ωB97M-V": {"on_each_member's_sign": {"agree": 3, "disagree": 0}, "on_each_pair's_order": {"agree": 2, "disagree": 0, "too_close_to_tell": 1}, "mean_difference": 0.307, "mean_absolute_difference_as_percent_of_the_mean_size": 2.8, "mean_absolute_difference_in_changes_between_members_as_percent_of_their_mean_size": 20.0}, "r²SCAN-D4 against ωB97M-V": {"on_each_member's_sign": {"agree": 3, "disagree": 0}, "on_each_pair's_order": {"agree": 2, "disagree": 0, "too_close_to_tell": 1}, "mean_difference": 0.29, "mean_absolute_difference_as_percent_of_the_mean_size": 2.6, "mean_absolute_difference_in_changes_between_members_as_percent_of_their_mean_size": 45.0}, "B2GP-PLYP-D3(BJ) against ωB97M-V": {"on_each_member's_sign": {"agree": 3, "disagree": 0}, "on_each_pair's_order": {"agree": 2, "disagree": 0, "too_close_to_tell": 1}, "mean_difference": 0.143, "mean_absolute_difference_as_percent_of_the_mean_size": 1.3, "mean_absolute_difference_in_changes_between_members_as_percent_of_their_mean_size": 5.0}, "CCSD(T) against ωB97M-V": {"on_each_member's_sign": {"agree": 3, "disagree": 0}, "on_each_pair's_order": {"agree": 2, "disagree": 0, "too_close_to_tell": 1}, "mean_difference": 0.133, "mean_absolute_difference_as_percent_of_the_mean_size": 1.2, "mean_absolute_difference_in_changes_between_members_as_percent_of_their_mean_size": 15.0}}}, {"quantity": "the threshold at 0 K of dissociative attachment, with the electron on what remains, in eV", "methods_and_checks": ["A threshold is the least energy that an electron has to bring for the parts at rest, with no barrier or resonance calculated, and a negative one means that the step gives out energy. Single points in PySCF, in a triple-zeta basis with diffuse functions (quadruple zeta for CCSD(T)), on ωB97X-D3(BJ) structures, with a shared spin–orbit shift and, unless the value is vertical, zero-point energy. A member may never have been made. Each ion has the lowest form that any start reached. Other isomers weren't searched for, and may lie lower. Thresholds of attachment aren't checked against measurements."], "members": [{"member": "e⁻ + SiHFI → SiHF⁻ + I (X = H)", "ωB97M-V": 1.07, "PBE0-D3(BJ)": 1.27, "r²SCAN-D4": 1.31, "B2GP-PLYP-D3(BJ)": 1.27, "CCSD(T)": 1.11}, {"member": "e⁻ + SiFClI → SiFCl⁻ + I (X = Cl)", "ωB97M-V": 0.4, "PBE0-D3(BJ)": 0.62, "r²SCAN-D4": 0.68, "B2GP-PLYP-D3(BJ)": 0.59, "CCSD(T)": 0.46}, {"member": "e⁻ + SiFBrI → SiFBr⁻ + I (X = Br)", "ωB97M-V": 0.27, "PBE0-D3(BJ)": 0.49, "r²SCAN-D4": 0.55, "B2GP-PLYP-D3(BJ)": 0.46, "CCSD(T)": 0.31}], "agreement": {"margin": 0.05, "all methods": {"on_each_member's_sign": {"agree": 3, "disagree": 0}, "on_each_pair's_order": {"agree": 3, "disagree": 0}}, "PBE0-D3(BJ) against ωB97M-V": {"on_each_member's_sign": {"agree": 3, "disagree": 0}, "on_each_pair's_order": {"agree": 3, "disagree": 0}, "mean_difference": 0.213, "mean_absolute_difference_as_percent_of_the_mean_size": 36.8, "mean_absolute_difference_in_changes_between_members_as_percent_of_their_mean_size": 2.5}, "r²SCAN-D4 against ωB97M-V": {"on_each_member's_sign": {"agree": 3, "disagree": 0}, "on_each_pair's_order": {"agree": 3, "disagree": 0}, "mean_difference": 0.267, "mean_absolute_difference_as_percent_of_the_mean_size": 46.0, "mean_absolute_difference_in_changes_between_members_as_percent_of_their_mean_size": 5.0}, "B2GP-PLYP-D3(BJ) against ωB97M-V": {"on_each_member's_sign": {"agree": 3, "disagree": 0}, "on_each_pair's_order": {"agree": 3, "disagree": 0}, "mean_difference": 0.193, "mean_absolute_difference_as_percent_of_the_mean_size": 33.3, "mean_absolute_difference_in_changes_between_members_as_percent_of_their_mean_size": 1.3}, "CCSD(T) against ωB97M-V": {"on_each_member's_sign": {"agree": 3, "disagree": 0}, "on_each_pair's_order": {"agree": 3, "disagree": 0}, "mean_difference": 0.0467, "mean_absolute_difference_as_percent_of_the_mean_size": 8.0, "mean_absolute_difference_in_changes_between_members_as_percent_of_their_mean_size": 2.5}}}]}